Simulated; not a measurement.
{"formula": "FeVO4·H2O", "space_group": "P-1", "property": "magnetocrystalline anisotropy and orbital moments", "method": {"name": "r²SCAN with spin–orbit coupling, in the projected form, by second variation", "program": "dft", "known_error": "On insulators with first-row d³ or high-spin d⁵ ions in our tests, it missed the measured anisotropy by up to 0.35 meV per magnetic atom. On eight of those in the DFT code, second variation missed by up to 0.13 meV, which was half of that crystal's measured value, and gave the wrong sign for one with a tiny anisotropy. r²SCAN has no unique form for spins that can tilt. On 60 random magnets with small cells, in the DFT code but with older PAW data and coarser k-meshes, the spin–orbit part in its multicollinear form, which we trust less, differed from the projected form's by a median of 21%, and had the other sign for 6. In the projected form, second variation came within 10% of self-consistent runs for 56 of the 58 of those that had both."}, "notes": ["These values belong to the calculated collinear order, which may well not be the real one, and another order would have others.", "The anisotropy is for 0 K, and includes the dipolar energy. We haven't tested the orbital moments against measurements.", "An element's sites are numbered as they come in the structure.", "The remaining notes are on the crystal's structure and ground state.", "In our tests on oxides, the gap in r²SCAN with a U missed measured ones by 0.5 eV on average, and was about as often too wide as too narrow.", "r²SCAN+U can choose the wrong magnetic order, or give one to a crystal that really has none."], "values": {"anisotropy_constant_MJ_per_m3": 0.052, "anisotropy_energy_meV_per_magnetic_atom": 0.031, "easy_axis": "[−0.15 1 −0.58]", "hard_axis": "[−0.03 0.84 1]", "direction_is_clear_of_the_known_error": false, "orbital_moments_μB": {"spins along [−0.15 1 −0.58]": {"Fe": 0.014}, "spins along [1 0.40 0.10]": {"Fe": 0.013}}}, "structure": {"cell": {"a": 5.478, "b": 5.654, "c": 6.654, "alpha": 100.65, "beta": 95.08, "gamma": 107.22}, "sites": [["Fe", "2i", 0.1354, 0.2206, 0.2006], ["V", "2i", 0.2407, 0.3772, 0.7454], ["O", "2i", 0.1192, 0.2631, 0.4956], ["O", "2i", 0.1237, 0.1365, 0.8811], ["O", "2i", 0.1456, 0.6334, 0.8353], ["O", "2i", 0.4095, 0.0344, 0.237], ["O", "2i", 0.4276, 0.5294, 0.2221], ["H", "2i", 0.3709, 0.8507, 0.2063], ["H", "2i", 0.4206, 0.8892, 0.8003]], "relaxed_in": "r²SCAN+U (U = 2.5 eV on Fe and 1 eV on V)", "starting_structure": "a measured one from the Crystallography Open Database"}, "ground_state": {"method": "r²SCAN+U", "program": "dft", "energy_above_hull_meV_per_atom": 0, "magnetic_order": "antiferromagnetic"}, "notes_on_the_results": {"notes": ["In the calculated order, spins are opposed in all of the Fe–Fe pairs at 3.19 Å. The real crystal's pattern can be another.", "Spin–orbit coupling is added to the collinear state by second variation. In r²SCAN the spin moments within atomic spheres are Fe ±3.89, O1 ±0.08, O3 ±0.07, O5 ±0.10 μB. This calculation leaves out the U, so its moments and gap differ from the ground state's. Without spin–orbit coupling, and on a rough k-mesh, the gap is about 2.0 eV.", "The easiest direction comes out as [−0.15 1 −0.58]. Spins along [1 0.40 0.10] cost 0.0310 meV per magnetic atom more, and along [−0.03 0.84 1], the hardest, 0.0534. The barrier between the first two is K = 0.052 MJ/m³. K is less than semilocal functionals usually miss by in an insulator, so which direction is easier isn't settled.", "In meV per magnetic atom, the energy along [1 0.40 0.10] less that along [−0.15 1 −0.58] is made of +0.0180 from spin–orbit coupling in second variation and +0.0130 from the dipolar fields between the atoms (without a sample's shape). Half the change in each element's spin–orbit energy is Fe +0.0120, V −0.0007, O +0.0060, H +0.0000. That splits what two elements cause together equally between them, and would add up to the first part if second order were exact.", "Orbital moments are means over a site's atoms, projected on orthogonalised (Löwdin) atomic orbitals, in second variation, and positive where parallel to the atom's spin.", "The dipolar part is summed over the spin density of the run without spin–orbit coupling. It leaves out each atom's field on itself, taking an atom to be all the points that lie nearest to it. With touching spheres as the atoms, it would be +0.0152 meV per magnetic atom, in place of +0.0130.", "In its projected form, r²SCAN sees the spin density only along the direction that is being tested, so a tilt of the spins away from that direction has no exchange field.", "The finest k-mesh has 256 points, with a smearing of 0.05 eV. The directions are compared by their free energies at that smearing. The PAW data and the cutoff, of 594 eV, are the defaults of the DFT code."]}, "run_times": {"this_property": ["r²SCAN single point (36 atoms, 32 k-points, spin-polarised): 17 s on 8 vCPUs (Intel Xeon).", "NumPy and SciPy, dipolar sum over the spin density: 13 s on 8 vCPUs (Intel Xeon).", "r²SCAN single point with force-theorem magnetic anisotropy, continued from the converged state, 2 runs (36 atoms, 32 k-points, spin-polarised): 84 s and 5.3 min (256-point k-mesh for the non-self-consistent bands) on 8 vCPUs (Intel Xeon).", "Together these used 58 vCPU-minutes."]}}